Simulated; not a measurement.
{"case": "Ge in place of Si at the interface of NiSi(100) on Si(111)", "method": "The results below are calculated by density functional theory, and not measured. Each follows the name of its functional. The learned potential PET-MAD relaxed 254 starting structures. From its lowest, r²SCAN in our DFT code (PAW, 500 eV, Gaussian smearing of 0.1 eV) relaxed 15 to 0.02 eV/Å on a shifted 3×2 k-mesh, and gave the listed sites' values on 6×4. The slab has a dipole correction. Its two ends are held, at the distance that PET-MAD's relaxation or else the clean cell gave, unless r²SCAN's stress across it was over 0.3 GPa and so reset that. HSE06, also in our DFT code, ran on the whole cell at r²SCAN's structures. Its value is its difference from r²SCAN on 3×2, added to r²SCAN's. Taking that on 2×1 instead moves the energies and shifts that are given by up to 0.02 eV. For 4 of HSE06's sites our DFT code warned that a state with a gap or unpaired electrons might lie lower, which wasn't pursued. Band edges are the bulk crystal's in the same functional, placed in the cell by the potential at its atoms. For the lower density, only each region's lowest site, and any undistorted rival of a distorted one, were relaxed again by r²SCAN in a wider cell, with spin where they had it and values on 3×3. The meshes leave a change of under about 0.03 eV between the densities unresolved. A site has spin only where a moment is given. Nothing has spin–orbit coupling.", "check_against_measurements": "This method failed its check against measurements: r²SCAN missed 14 segregation and partition energies at silicides and germanides by 0.46 eV (root mean square), against 0.28 eV for guessing zero, though nearly all of those rest on one study each and about half weren't at equilibrium. Its shifts at the lowest site missed 22 measured changes in the effective barrier, mostly at unknown densities of dopant, by 0.26 eV, against 0.29 eV for guessing no change, and had the right sign for only 11 of the 15 that were 0.1 eV or more. No measurement tested the segregation energy from the semiconductor's interior, which site is lowest, the barriers themselves, or any value in HSE06 or at the lower density.", "numerical_checks": "In 24 cases at contacts, r²SCAN single points in VASP came within 0.08 eV of our DFT code's for one segregation energy each and any shift, and a finer k-mesh moved those by up to 0.04 eV. A longer search found no lower site for that energy but for a form of Se in Si that only a dense sheet can take. A slab thinner by a fifth moved four dopants' energies at one contact by up to 0.07 eV from the semiconductor's interior and 0.13 eV from the metal's.", "limits": "This is one ordered interface at 0 K, with one dopant atom in each cell. It has no steps, dislocations, vacancies, clusters or second phases, which can dominate a real sample, and nothing tests whether so much of the dopant would dissolve.", "interface": "Calculated figures here are r²SCAN's, unless another method is named. NiSi (MnP type, space group Pnma, with a = 5.11, b = 3.35 and c = 5.57 Å before straining) is laid with its (100) face on Si(111), and its [0 0 1] direction along the semiconductor's [1 −1 0]. The semiconductor has r²SCAN's own lattice, and the contact is strained to fit it, by +3.7% along that direction and −0.4% across it. That leaves it under a mean tension of 3.4 GPa, which a relaxed film lacks. That stress lowers a dopant's energy inside the contact by about 0.11 eV for each 5 Å³ that it adds, and does the opposite for one that shrinks the crystal. This orientation was picked because it fits a small cell, and needn't be the one in which a real film grows. The Si ends in a plane of 4 Si (a whole one has 6). The next plane has 6 Ni, and the one over it 4 Si. The bonds from the semiconductor to the contact, up to 1.2 times the sum of the covalent radii, are 22 Si–Ni of 2.15 to 2.81 Å and 8 Si–Si of 2.48 to 2.66 Å. The slab has 29 Å of the semiconductor under 15 Å of the contact. The contact's far face is held on the strained crystal's sites, and is bare. Hydrogen closes every bond of the semiconductor's far face. The learned potential PET-MAD searched over where each crystal ends and how the two lie, with single atoms of Ni and Si added or removed, and r²SCAN relaxed 10 of its lowest structures. The lowest of those was taken. Short anneals with that potential then found no lower arrangement of the same atoms. The search may have missed a lower structure, and kept only abrupt ones, so any mixing or further reaction of the two crystals is left out. The structure wasn't compared with a measured one.", "definitions": "The segregation energy is that of the cell with Ge on the lowest site found at the interface, less that with it on the lowest found in one side's interior, both in place of Si. It is negative where the dopant prefers the interface, which reaches from about 3.6 Å under the boundary to 3.5 Å over it. The boundary is the height at which Si, below, meets NiSi. The energies in sites count from that lowest site at the interface. Every cell is neutral and has one dopant, so in an interior too the dopants form a sheet. Its carriers can pass to the other side, 1 to 2 nm away, so that reference isn't a bulk crystal's at a set Fermi level. The shift is the doped cell's barrier for electrons less the clean cell's, from the electrostatic potential at the deep atoms of each side, so that it includes any band bending in the first 1 to 2 nm. The barrier for holes changes by as much the other way. A barrier lies between the Fermi level and a band edge of bulk Si, and is negative where the Fermi level is in that band. Ge was also tried in place of Ni or as an interstitial, with DFT only where the potential put that near the lowest. Sites that replace different atoms are compared at the chemical potentials that the crystals Si and NiSi set.", "warnings": ["In r²SCAN the fit leaves NiSi under a mean tension of 3.4 GPa, which can move a misfitting dopant's energy there by tenths of an eV from a relaxed film's."], "dopant_density_in_1e14_per_cm2": 1.3, "segregation_energy_eV": {"from the interior of Si": {"r2SCAN": -0.01, "HSE06": -0.01}, "from the interior of NiSi": {"r2SCAN": -0.44, "HSE06": -0.37}}, "electron_barrier_shift_eV": {"r2SCAN": -0.01, "HSE06": -0.01}, "lowest_site_at_the_interface": {"relaxed_in": "r2SCAN", "place": "the third atomic layer of Si", "sort": "in place of Si", "height_over_the_boundary_A": -3.3, "neighbours": "4 Si at 2.39 to 2.43 Å", "replaces_atom": 107}, "partition_energy_eV": {"inside NiSi less inside Si": {"r2SCAN": 0.43, "HSE06": 0.36}}, "barriers_eV": {"r2SCAN": {"clean": {"for electrons": 0.28, "for holes": 0.49}, "doped": {"for electrons": 0.27, "for holes": 0.5}}, "HSE06": {"clean": {"for electrons": 0.46, "for holes": 0.69}, "doped": {"for electrons": 0.45, "for holes": 0.7}}}, "at_a_lower_density_in_r2SCAN": {"dopant_density_in_1e14_per_cm2": 0.65, "segregation_energy_eV": {"from the interior of Si": -0.01, "from the interior of NiSi": -0.44}, "electron_barrier_shift_eV": 0.0, "neighbours_at_the_interface": "4 Si at 2.39 to 2.43 Å"}, "sites": [{"relaxed_in": "r2SCAN", "place": "the interior of Si", "sort": "in place of Si", "height_over_the_boundary_A": -15.9, "neighbours": "4 Si at 2.39 Å", "replaces_atom": 51, "counts_as_the_interface": false, "energy_eV": {"r2SCAN": 0.01, "HSE06": 0.01}}, {"relaxed_in": "r2SCAN", "place": "the sixth atomic layer of Si", "sort": "in place of Si", "height_over_the_boundary_A": -7.3, "neighbours": "4 Si at 2.40 Å", "replaces_atom": 65, "counts_as_the_interface": false, "energy_eV": {"r2SCAN": 0.0}}, {"relaxed_in": "r2SCAN", "place": "the third atomic layer of Si", "sort": "in place of Si", "height_over_the_boundary_A": -3.5, "neighbours": "4 Si at 2.37 to 2.41 Å", "replaces_atom": 111, "counts_as_the_interface": true, "energy_eV": {"r2SCAN": 0.05}, "electron_barrier_shift_eV": {"r2SCAN": -0.02}}, {"relaxed_in": "r2SCAN", "place": "the third atomic layer of Si", "sort": "in place of Si", "height_over_the_boundary_A": -3.3, "neighbours": "4 Si at 2.38 to 2.42 Å", "replaces_atom": 104, "counts_as_the_interface": true, "energy_eV": {"r2SCAN": 0.01, "HSE06": 0.02}, "electron_barrier_shift_eV": {"r2SCAN": 0.0, "HSE06": 0.0}}, {"relaxed_in": "r2SCAN", "place": "the third atomic layer of Si", "sort": "in place of Si", "height_over_the_boundary_A": -3.3, "neighbours": "4 Si at 2.39 to 2.43 Å", "replaces_atom": 107, "counts_as_the_interface": true, "energy_eV": {"r2SCAN": 0.0, "HSE06": 0.0}, "electron_barrier_shift_eV": {"r2SCAN": -0.01, "HSE06": -0.01}}, {"relaxed_in": "r2SCAN", "place": "the first atomic layer of Si", "sort": "in place of Si", "height_over_the_boundary_A": -0.7, "neighbours": "2 Ni at 2.43 to 2.47 Å and 4 Si at 2.45 to 2.66 Å", "replaces_atom": 109, "counts_as_the_interface": true, "energy_eV": {"r2SCAN": 0.12}, "electron_barrier_shift_eV": {"r2SCAN": 0.0}}, {"relaxed_in": "r2SCAN", "place": "the interior of NiSi", "sort": "in place of Si", "height_over_the_boundary_A": 9.0, "neighbours": "6 Ni at 2.32 to 2.46 Å", "replaces_atom": 169, "counts_as_the_interface": false, "energy_eV": {"r2SCAN": 0.44, "HSE06": 0.37}}], "change_in_an_electrons_potential_energy": {"about": "In r²SCAN, with the dopant on that lowest site: the median over the other atoms in slices of 4 Å, against the deep atoms of Si.", "height_over_the_boundary_A": [-29, -26, -23, -19, -14, -10, -6, -2, 2, 6, 10, 14], "eV": [0.0, 0.0, 0.0, 0.0, 0.0, 0.0, 0.0, 0.01, 0.01, 0.01, 0.01, 0.01]}, "structures": {"about": "Cartesian positions in Å, both relaxed in r²SCAN. The doped one has the lowest site at the interface, and began from PET-MAD's relaxed structure. Atoms count from 1.", "cell": [[0.0, 6.6678, 0.0], [-11.5489, 0.0, 0.0], [0.0, 0.0, 59.4635]], "boundary_z": 37.25, "held_atoms": [1, 2, 8, 9, 15, 16, 22, 23, 29, 30, 36, 37, 43, 44, 45, 46, 47, 48, 172, 176, 177, 178, 188, 192, 193, 194, 204, 208, 209, 210, 220, 224, 225, 226], "clean": ["Si -1.926 3.336 7.995", "Si -0.001 4.447 8.755", "Si 0.000 4.446 11.110", "Si -9.624 5.557 11.896", "Si -9.624 5.556 14.252", "Si -7.699 -0.001 15.038", "Si -7.698 -0.002 17.395", "Si -3.851 0.001 7.995", "Si -1.926 1.113 8.755", "Si -1.925 1.112 11.109", "Si 0.000 2.223 11.896", "Si 0.001 2.222 14.252", "Si -9.623 3.333 15.038", "Si -9.623 3.333 17.395", "Si -9.625 3.336 7.995", "Si -7.700 4.447 8.755", "Si -7.699 4.446 11.110", "Si -5.774 5.557 11.896", "Si -5.774 5.556 14.252", "Si -3.849 -0.001 15.038", "Si -3.848 -0.001 17.395", "Si -0.001 0.001 7.995", "Si -9.625 1.113 8.754", "Si -9.624 1.112 11.109", "Si -7.699 2.223 11.896", "Si -7.699 2.222 14.253", "Si -5.774 3.333 15.038", "Si -5.773 3.333 17.395", "Si -5.776 3.336 7.995", "Si -3.851 4.446 8.755", "Si -3.850 4.446 11.110", "Si -1.925 5.557 11.896", "Si -1.924 5.556 14.253", "Si 0.001 -0.001 15.039", "Si 0.001 -0.001 17.396", "Si -7.700 0.001 7.995", "Si -5.776 1.113 8.754", "Si -5.775 1.112 11.109", "Si -3.850 2.223 11.896", "Si -3.849 2.222 14.252", "Si -1.924 3.333 15.038", "Si -1.923 3.332 17.395", "H -1.925 3.336 6.500", "H -3.851 0.001 6.500", "H -9.625 3.336 6.500", "H -0.001 0.001 6.500", "H -5.775 3.336 6.500", "H -7.700 0.001 6.500", "Si -5.773 1.109 18.181", "Si -5.772 1.109 20.538", "Si -3.848 2.220 21.323", "Si -3.848 2.220 23.680", "Si -1.922 3.327 24.465", "Si -1.921 3.324 26.821", "Si 0.000 4.438 27.602", "Si -0.004 4.434 29.955", "Si -9.640 5.555 30.729", "Si -7.698 4.443 18.182", "Si -7.697 4.443 20.540", "Si -5.771 5.554 21.324", "Si -5.770 5.553 23.682", "Si -3.845 -0.002 24.468", "Si -3.843 -0.001 26.825", "Si -1.919 1.106 27.626", "Si -1.918 1.105 29.992", "Si -11.525 2.216 30.754", "Si -1.923 1.110 18.182", "Si -1.922 1.109 20.540", "Si 0.003 2.220 21.324", "Si 0.005 2.219 23.682", "Si -9.619 3.332 24.468", "Si -9.617 3.333 26.825", "Si -7.693 4.440 27.626", "Si -7.692 4.438 29.992", "Si -5.751 5.550 30.754", "Si -3.848 4.444 18.181", "Si -3.847 4.443 20.538", "Si -1.922 5.553 21.325", "Si -1.921 5.552 23.683", "Si 0.003 -0.003 24.470", "Si 0.004 -0.003 26.828", "Si -9.615 1.109 27.602", "Si -9.611 1.109 29.956", "Si -7.690 2.209 30.774", "Si -9.622 1.110 18.181", "Si -9.621 1.109 20.538", "Si -7.697 2.220 21.325", "Si -7.696 2.219 23.683", "Si -5.772 3.331 24.470", "Si -5.771 3.331 26.828", "Si -3.840 4.443 27.602", "Si -3.836 4.443 29.956", "Si -1.916 5.542 30.774", "Si 0.001 4.443 18.181", "Si 0.002 4.443 20.538", "Si -9.623 5.554 21.323", "Si -9.622 5.554 23.680", "Si -7.696 6.661 24.465", "Si -7.695 6.658 26.821", "Si -5.774 1.105 27.602", "Si -5.779 1.100 29.955", "Si -3.865 2.221 30.729", "Si -5.723 5.563 33.114", "Si -3.809 0.041 33.926", "Si -3.752 0.102 36.298", "Si -1.905 5.570 33.146", "Si -11.536 0.029 33.949", "Si -0.270 6.629 36.321", "Si -9.557 1.092 36.722", "Si -3.871 2.226 33.078", "Si -1.921 3.293 33.814", "Si -2.035 2.797 36.078", "Si -0.111 4.288 36.748", "Ni -4.299 2.377 37.747", "Ni -4.572 5.535 40.180", "Ni -4.883 6.060 42.744", "Ni -4.939 2.685 40.264", "Si -5.640 4.165 38.643", "Si -2.778 2.322 39.476", "Si -3.789 4.122 41.840", "Si -6.638 5.790 41.185", "Ni -4.554 2.147 42.814", "Ni -7.732 4.339 37.552", "Ni -7.701 0.414 38.001", "Ni -7.431 3.785 40.186", "Ni -7.772 4.379 42.744", "Ni -7.734 1.077 40.351", "Si -8.592 2.424 38.637", "Si -5.672 0.736 39.204", "Si -6.658 2.459 41.898", "Si -9.557 4.107 41.176", "Ni -7.460 0.475 42.821", "Si -11.497 2.229 33.114", "Si -9.583 3.375 33.926", "Si -9.526 3.436 36.298", "Si -7.679 2.236 33.146", "Si -5.762 3.363 33.949", "Si -6.045 3.295 36.321", "Si -3.783 4.426 36.722", "Si -9.645 5.560 33.078", "Si -7.696 6.626 33.814", "Si -7.810 6.131 36.078", "Si -5.885 0.954 36.748", "Ni -10.074 5.711 37.747", "Ni -10.347 2.201 40.180", "Ni -10.658 2.727 42.744", "Ni -10.714 6.019 40.264", "Si -11.414 0.832 38.643", "Si -8.553 5.656 39.475", "Si -9.564 0.789 41.840", "Si -0.864 2.457 41.185", "Ni -10.329 5.480 42.814", "Ni -1.957 1.005 37.552", "Ni -1.926 3.748 38.001", "Ni -1.656 0.451 40.186", "Ni -1.997 1.046 42.744", "Ni -1.960 4.411 40.351", "Si -2.818 5.757 38.637", "Si -11.446 4.070 39.204", "Si -0.883 5.793 41.898", "Si -3.782 0.774 41.176", "Ni -1.685 3.809 42.821", "Ni -7.444 3.816 45.297", "Ni -7.772 4.391 47.810", "Ni -7.776 1.056 45.346", "Si -8.560 2.419 43.704", "Si -5.678 0.750 44.392", "Si -6.656 2.450 46.931", "Si -9.545 4.122 46.233", "Ni -7.448 0.480 47.877", "Ni -7.434 3.799 50.319", "Ni -7.769 4.382 52.898", "Ni -7.778 1.063 50.393", "Si -8.561 2.415 48.752", "Si -5.670 0.744 49.481", "Si -6.653 2.451 52.013", "Si -9.540 4.118 51.316", "Ni -7.439 0.478 52.964", "Ni -4.559 5.482 45.276", "Ni -4.886 6.061 47.808", "Ni -4.886 2.722 45.352", "Si -5.673 4.082 43.699", "Si -2.786 2.410 44.392", "Si -3.771 4.124 46.928", "Si -6.659 5.791 46.233", "Ni -4.556 2.151 47.876", "Ni -4.547 5.467 50.323", "Ni -4.881 6.049 52.898", "Ni -4.890 2.730 50.392", "Si -5.669 4.084 48.750", "Si -2.783 2.410 49.483", "Si -3.766 4.118 52.013", "Si -6.653 5.785 51.316", "Ni -4.552 2.145 52.964", "Ni -10.333 2.148 45.276", "Ni -10.661 2.727 47.808", "Ni -10.661 6.056 45.352", "Si -11.448 0.748 43.699", "Si -8.561 5.744 44.392", "Si -9.546 0.790 46.928", "Si -0.884 2.457 46.233", "Ni -10.331 5.485 47.876", "Ni -10.322 2.133 50.323", "Ni -10.656 2.715 52.898", "Ni -10.665 6.064 50.392", "Si -11.443 0.750 48.750", "Si -8.557 5.744 49.483", "Si -9.540 0.784 52.013", "Si -0.879 2.451 51.316", "Ni -10.326 5.479 52.964", "Ni -1.670 0.482 45.297", "Ni -1.997 1.058 47.810", "Ni -2.001 4.390 45.346", "Si -2.786 5.753 43.704", "Si -11.452 4.084 44.392", "Si -0.882 5.784 46.931", "Si -3.770 0.788 46.233", "Ni -1.674 3.814 47.878", "Ni -1.659 0.465 50.319", "Ni -1.994 1.048 52.898", "Ni -2.004 4.397 50.393", "Si -2.786 5.749 48.752", "Si -11.445 4.078 49.481", "Si -0.879 5.785 52.013", "Si -3.766 0.784 51.316", "Ni -1.665 3.812 52.964"], "doped": ["Si -1.926 3.336 7.967", "Si -0.001 4.447 8.728", "Si 0.000 4.447 11.083", "Si -9.624 5.558 11.870", "Si -9.623 5.558 14.227", "Si -7.698 0.001 15.014", "Si -7.697 0.001 17.372", "Si -3.851 0.001 7.968", "Si -1.926 1.113 8.727", "Si -1.925 1.113 11.082", "Si 0.000 2.224 11.870", "Si 0.001 2.224 14.227", "Si -9.622 3.335 15.014", "Si -9.621 3.335 17.372", "Si -9.625 3.336 7.967", "Si -7.700 4.447 8.728", "Si -7.699 4.447 11.083", "Si -5.774 5.558 11.870", "Si -5.773 5.558 14.227", "Si -3.848 0.001 15.014", "Si -3.847 0.001 17.372", "Si -0.001 0.001 7.968", "Si -9.625 1.113 8.727", "Si -9.624 1.113 11.082", "Si -7.699 2.224 11.870", "Si -7.698 2.224 14.227", "Si -5.773 3.335 15.014", "Si -5.772 3.335 17.372", "Si -5.775 3.336 7.967", "Si -3.851 4.446 8.728", "Si -3.849 4.447 11.083", "Si -1.924 5.558 11.870", "Si -1.923 5.558 14.227", "Si 0.001 0.001 15.014", "Si 0.003 0.001 17.372", "Si -7.700 0.001 7.968", "Si -5.776 1.113 8.727", "Si -5.774 1.113 11.082", "Si -3.849 2.224 11.870", "Si -3.848 2.224 14.227", "Si -1.923 3.335 15.014", "Si -1.922 3.335 17.372", "H -1.925 3.336 6.472", "H -3.851 0.001 6.473", "H -9.625 3.336 6.472", "H -0.001 0.001 6.473", "H -5.775 3.336 6.473", "H -7.700 0.001 6.473", "Si -5.772 1.112 18.158", "Si -5.771 1.112 20.515", "Si -3.846 2.223 21.301", "Si -3.846 2.223 23.658", "Si -1.920 3.330 24.444", "Si -1.919 3.328 26.801", "Si 0.002 4.445 27.580", "Si -0.002 4.441 29.933", "Si -9.632 5.557 30.704", "Si -7.697 4.446 18.159", "Si -7.695 4.446 20.518", "Si -5.770 5.557 21.303", "Si -5.768 5.557 23.661", "Si -3.843 0.002 24.447", "Si -3.841 0.003 26.806", "Si -1.917 1.110 27.608", "Si -1.917 1.109 29.975", "Si -11.523 2.225 30.730", "Si -1.922 1.112 18.159", "Si -1.921 1.112 20.517", "Si 0.005 2.223 21.302", "Si 0.007 2.223 23.660", "Si -9.618 3.336 24.447", "Si -9.615 3.337 26.805", "Si -7.689 4.442 27.603", "Si -7.686 4.440 29.968", "Si -5.748 5.553 30.737", "Si -3.847 4.446 18.158", "Si -3.845 4.446 20.516", "Si -1.921 5.556 21.304", "Si -1.919 5.556 23.662", "Si 0.004 0.002 24.449", "Si 0.006 0.003 26.807", "Si -9.612 1.114 27.584", "Si -9.607 1.114 29.939", "Si -7.687 2.213 30.759", "Si -9.621 1.112 18.158", "Si -9.620 1.112 20.515", "Si -7.695 2.222 21.303", "Si -7.694 2.222 23.661", "Si -5.770 3.334 24.447", "Si -5.768 3.333 26.805", "Si -3.840 4.446 27.580", "Si -3.837 4.444 29.934", "Si -1.918 5.544 30.752", "Si 0.002 4.446 18.158", "Si 0.003 4.446 20.515", "Si -9.621 5.557 21.302", "Si -9.621 5.557 23.659", "Si -7.695 6.664 24.445", "Si -7.693 6.662 26.801", "Si -5.772 1.108 27.584", "Si -5.776 1.103 29.939", "Si -3.864 2.225 30.714", "Si -5.719 5.564 33.099", "Si -3.815 0.044 33.916", "Si -3.751 0.103 36.290", "Si -1.935 5.561 33.121", "Ge -11.531 0.036 33.925", "Si -0.269 6.631 36.340", "Si -9.554 1.094 36.718", "Si -3.873 2.227 33.064", "Si -1.928 3.296 33.804", "Si -2.031 2.801 36.071", "Si -0.108 4.289 36.750", "Ni -4.301 2.382 37.742", "Ni -4.573 5.535 40.177", "Ni -4.884 6.060 42.741", "Ni -4.941 2.686 40.260", "Si -5.642 4.167 38.640", "Si -2.781 2.323 39.472", "Si -3.790 4.123 41.836", "Si -6.639 5.791 41.182", "Ni -4.555 2.147 42.812", "Ni -7.731 4.344 37.544", "Ni -7.698 0.414 37.996", "Ni -7.433 3.784 40.182", "Ni -7.772 4.380 42.743", "Ni -7.733 1.079 40.348", "Si -8.590 2.424 38.631", "Si -5.671 0.736 39.198", "Si -6.658 2.460 41.895", "Si -9.556 4.108 41.175", "Ni -7.459 0.476 42.819", "Si -11.496 2.273 33.085", "Si -9.573 3.380 33.914", "Si -9.524 3.439 36.289", "Si -7.674 2.237 33.131", "Si -5.761 3.366 33.939", "Si -6.043 3.300 36.313", "Si -3.780 4.428 36.712", "Si -9.609 5.552 33.049", "Si -7.682 6.631 33.802", "Si -7.810 6.139 36.068", "Si -5.884 0.958 36.742", "Ni -10.072 5.715 37.752", "Ni -10.346 2.202 40.177", "Ni -10.659 2.726 42.741", "Ni -10.714 6.018 40.265", "Si -11.419 0.833 38.650", "Si -8.551 5.657 39.473", "Si -9.563 0.789 41.837", "Si -0.865 2.456 41.181", "Ni -10.329 5.481 42.811", "Ni -1.961 1.009 37.550", "Ni -1.928 3.748 37.997", "Ni -1.662 0.450 40.186", "Ni -1.998 1.046 42.743", "Ni -1.961 4.411 40.348", "Si -2.819 5.758 38.631", "Si -11.446 4.069 39.201", "Si -0.885 5.793 41.896", "Si -3.785 0.775 41.175", "Ni -1.686 3.809 42.818", "Ni -7.445 3.817 45.296", "Ni -7.772 4.392 47.810", "Ni -7.776 1.056 45.345", "Si -8.561 2.419 43.702", "Si -5.678 0.750 44.390", "Si -6.657 2.450 46.930", "Si -9.546 4.122 46.233", "Ni -7.448 0.481 47.877", "Ni -7.433 3.800 50.319", "Ni -7.768 4.382 52.898", "Ni -7.778 1.063 50.393", "Si -8.561 2.415 48.752", "Si -5.670 0.744 49.480", "Si -6.653 2.451 52.013", "Si -9.540 4.118 51.316", "Ni -7.439 0.478 52.964", "Ni -4.559 5.482 45.275", "Ni -4.886 6.061 47.808", "Ni -4.886 2.722 45.351", "Si -5.674 4.082 43.697", "Si -2.787 2.410 44.390", "Si -3.772 4.124 46.927", "Si -6.659 5.791 46.232", "Ni -4.557 2.151 47.875", "Ni -4.547 5.467 50.323", "Ni -4.881 6.049 52.898", "Ni -4.890 2.730 50.392", "Si -5.669 4.084 48.750", "Si -2.783 2.410 49.482", "Si -3.766 4.118 52.013", "Si -6.653 5.785 51.316", "Ni -4.552 2.145 52.964", "Ni -10.333 2.148 45.275", "Ni -10.661 2.727 47.808", "Ni -10.661 6.056 45.350", "Si -11.448 0.749 43.697", "Si -8.561 5.744 44.390", "Si -9.546 0.790 46.927", "Si -0.884 2.458 46.232", "Ni -10.331 5.485 47.875", "Ni -10.321 2.133 50.323", "Ni -10.656 2.715 52.898", "Ni -10.665 6.064 50.392", "Si -11.443 0.750 48.750", "Si -8.557 5.744 49.483", "Si -9.540 0.784 52.013", "Si -0.879 2.451 51.316", "Ni -10.326 5.479 52.964", "Ni -1.670 0.483 45.296", "Ni -1.997 1.058 47.809", "Ni -2.002 4.390 45.345", "Si -2.787 5.752 43.702", "Si -11.453 4.083 44.389", "Si -0.882 5.784 46.930", "Si -3.771 0.788 46.233", "Ni -1.674 3.814 47.877", "Ni -1.659 0.466 50.319", "Ni -1.994 1.048 52.898", "Ni -2.004 4.397 50.392", "Si -2.786 5.749 48.752", "Si -11.445 4.078 49.480", "Si -0.879 5.785 52.013", "Si -3.766 0.784 51.316", "Ni -1.665 3.812 52.964"]}, "run_times": ["r²SCAN relaxation in our DFT code, 16 runs (226 atoms): 321 to 516 s each on 16 vCPUs (AMD EPYC).", "search of the dopant's sites with the learned potential PET-MAD (226 atoms): 1,139 s on 16 vCPUs (AMD EPYC).", "r²SCAN single point in our DFT code, 23 runs (226 atoms): 67 to 1,213 s each on 16 vCPUs (AMD EPYC).", "HSE06 single point in our DFT code, 5 runs (226 atoms): 437 to 718 s each on 32 vCPUs (AMD EPYC).", "HSE06 single point in our DFT code, 5 runs (226 atoms): 401 to 476 s each on 16 vCPUs (AMD EPYC).", "r²SCAN relaxation in our DFT code, 4 runs (452 atoms): 629 to 1,019 s each on 32 vCPUs (AMD EPYC).", "r²SCAN single point in our DFT code, 4 runs (452 atoms): 353 to 787 s each on 32 vCPUs (AMD EPYC).", "r²SCAN band edges of a bulk crystal in our DFT code, 2 runs (2 atoms): 5 s each on 16 vCPUs (AMD EPYC).", "HSE06 band edges of a bulk crystal in our DFT code (2 atoms): 7 s on 16 vCPUs (AMD EPYC)."]}